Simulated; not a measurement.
{"formula": "SrCaPtAg", "space_group": "Amm2", "property": "electric field gradients and quadrupole couplings", "method": {"name": "r²SCAN", "program": "dft", "known_error": "These runs use's own PAW data, which differ from the ground state's."}, "notes": ["The gradients are for atoms at rest. Vzz is the tensor's principal value of largest size. A coupling is the size of eQVzz/h, for the isotope's tabulated quadrupole moment Q (Stone, IAEA, INDC(NDS)-0833, 2021).", "Spin–orbit coupling is left out, which can move the gradients at and beside Pt. In our tests it moved some heavy elements' by next to nothing, and Bi's in Bi₂Se₃ by over half.", "We haven't compared a gradient at Pt with measurement, so the known error doesn't cover it."], "caution": "Some of these results are doubtful; see the notes after them.", "values": {"sites": {"Sr": {"Vzz_1e21_V_per_m2": -1.92, "asymmetry": 0.98, "isotope": "87Sr", "quadrupole_coupling_size_MHz": 14.2, "highest_NQR_line_MHz": 2.17}, "Ca": {"Vzz_1e21_V_per_m2": 1.42, "asymmetry": 0.49, "isotope": "43Ca", "quadrupole_coupling_size_MHz": 1.4, "highest_NQR_line_MHz": 0.293}, "Pt": {"Vzz_1e21_V_per_m2": -11.0, "asymmetry": 0.34, "Vzz_axis": "along a"}, "Ag": {"Vzz_1e21_V_per_m2": 8.81, "asymmetry": 0.2}}}, "structure": {"cell": {"a": 4.521, "b": 4.176, "c": 11.224}, "sites": [["Sr", "2a", 0, 0, 0], ["Ca", "2b", 0.5, 0, 0.281], ["Pt", "2a", 0, 0, 0.7221], ["Ag", "2b", 0.5, 0, 0.576]], "relaxed_in": "r²SCAN", "starting_structure": "a calculated one from the Alexandria database"}, "ground_state": {"method": "r²SCAN", "program": "dft", "energy_above_hull_meV_per_atom": 47, "magnetic_order": "none"}, "notes_on_the_results": {"notes": ["By Löwdin's projections in the DFT code, Pt's d orbitals hold 9.29 electrons, and dxy + dx²−y² − (dxz + dyz)/2 − dz² is +0.02, with z along the axis of Vzz. These counts move charge from anions to cations, so they compare only between sites with like neighbours, and to about 0.03 electron. A positive imbalance makes Vzz more positive, but uneven p orbitals, which aren't counted, often outweigh it.", "The gradient at Pt is what is left of large parts that cancel.", "At Sr, Ca and Ag, a coarser mesh of k-points may change the gradient by up to a quarter, or by 0.04 × 10²¹ V/m² where it is small.", "Where the asymmetry is near 1, Vzz's sign and axis say little."]}, "run_times": {"this_property": ["r²SCAN single point with electric field gradients (4 atoms, 9,600 k-points): 5.7 min on 4 vCPUs (Intel Xeon).", "r²SCAN single point with electric field gradients on a coarser k-mesh as a check (4 atoms, 3,900 k-points): 2.2 min on 4 vCPUs (Intel Xeon).", "r²SCAN single point (4 atoms, 1,944 k-points): 64 s on 4 vCPUs (AMD EPYC).", "Together these used 36 vCPU-minutes."]}}